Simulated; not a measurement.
{"formula": "RbY5Se8", "space_group": "C2/m", "property": "effective masses", "method": {"name": "r²SCAN+rVV10 without spin–orbit coupling or phonons, as the bare bands' conductivity masses, averaged over each edge's carriers at 300 K", "program": "The DFT code and BoltzTraP2 26.3.1", "known_error": "In our tests against HSE06 with spin–orbit coupling, r²SCAN's mean masses were 8% off for the electrons of 12 semiconductors and 13% off for the holes of nine, which were mostly too light."}, "notes": ["A carrier's mass is the harmonic mean over directions.", "The distance to the next band is the least at one k-point, among the states within 0.1 eV of the edge.", "Coordinates of k are in the reciprocal axes of the conventional cell.", "The remaining notes are on the crystal's structure and ground state.", "The gap in r²SCAN+rVV10 is typically 20 to 30% too narrow, by our tests."], "values": {"electron_mass_mₑ": 0.63, "electron_masses_by_direction_mₑ": {"along b": 0.28, "at 31° from [101]": 1.3, "at 10° from [10−1]": 2.4}, "electron_density_of_states_mass_mₑ": 0.89, "effective_density_of_conduction_states_at_300_K_per_cm3": 2.1e+19, "conduction_bottom_at": "zone-boundary point k = (1, 0, 0)", "distance_to_the_next_conduction_band_eV": 0.32, "hole_mass_mₑ": 1.2, "hole_masses_by_direction_mₑ": {"along b": 1.0, "at 10° from [10−1]": 1.1, "at 31° from [101]": 1.9}, "hole_density_of_states_mass_mₑ": 2.0, "effective_density_of_valence_states_at_300_K_per_cm3": 7.2e+19, "valence_top_at": "Γ", "distance_to_the_next_valence_band_eV": 0.0}, "structure": {"cell": {"a": 21.11, "b": 4.123, "c": 9.898, "beta": 103.95}, "sites": [["Rb", "2a", 0, 0, 0], ["Y", "2d", 0, 0.5, 0.5], ["Y", "4i", 0.1549, 0, 0.4481], ["Y", "4i", 0.2021, 0, 0.8424], ["Se", "4i", 0.0776, 0, 0.6504], ["Se", "4i", 0.2717, 0, 0.3545], ["Se", "4i", 0.3321, 0, -0.0002], ["Se", "4i", 0.4202, 0, 0.6981]], "relaxed_in": "r²SCAN+rVV10", "starting_structure": "a calculated one from the Alexandria database"}, "ground_state": {"method": "r²SCAN+rVV10", "program": "dft", "energy_above_hull_meV_per_atom": 19, "magnetic_order": "none"}, "run_times": {"this_property": ["r²SCAN+rVV10 single point with band energies, 6 runs (14 atoms, 24 k-points): from 8 s (bands at 43 k-points) to 38 s (bands at 320 k-points) on 16 vCPUs, summing to 2.5 min.", "BoltzTraP2, band interpolation and Boltzmann transport (14 atoms, 6 bands, 697 irreducible k-points): 27 s on 4 vCPUs (Intel Xeon).", "Together these used 42 vCPU-minutes."]}}